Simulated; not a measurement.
{"formula": "Ti2Rh3Ir3", "space_group": "Pmmm", "property": "Bader charges", "method": {"name": "r²SCAN, with Bader's analysis of the density", "program": "our DFT code", "known_error": "In our tests on over 100 crystals, our DFT code's and VASP's mean charges of an element differed by 0.01 e in the median, and by about 0.3 e at most, in perchlorates, where our DFT code's match a calculation with all the electrons."}, "notes": ["Sites are numbered by element in the order of the structure's list, and are given only where an element's atoms differ by 0.05 e or more.", "A Bader charge is not an oxidation state: in a salt it's usually smaller, and in an alloy it also counts how the atoms share the space.", "Our own script averages the atoms' charges, and gives any maximum of the density on a bond between two like atoms of a non-metal or metalloid to those atoms.", "Electrons between the atoms, as in an electride, count as an atom's unless the density has a maximum there.", "The values leave out spin–orbit coupling."], "structure": {"cell": {"a": 3.832, "b": 3.844, "c": 7.662}, "sites": [["Ti", "2q", 0, 0, 0.2495], ["Rh", "1e", 0, 0.5, 0], ["Rh", "2t", 0.5, 0.5, 0.2494], ["Ir", "1b", 0.5, 0, 0], ["Ir", "1d", 0.5, 0, 0.5], ["Ir", "1g", 0, 0.5, 0.5]], "relaxed_in": "r²SCAN", "starting_structure": "a calculated one from the Alexandria database"}, "values": {"mean_charges_e": {"Ti": 1.6, "Rh": -0.38, "Ir": -0.68}, "charges_of_unlike_sites_e": {"Rh1": -0.42, "Rh2": -0.37, "Ir1": -0.77, "Ir2": -0.65, "Ir3": -0.64}, "mean_basin_volumes_Å3": {"Ti": 8.6, "Rh": 14.9, "Ir": 17.0}}, "ground_state": {"method": "r²SCAN", "program": "our DFT code", "energy_above_hull_meV_per_atom": 1, "magnetic_order": "none"}, "run_times": {"this_property": ["Our DFT code, r²SCAN single point with Bader charges (8 atoms, 800 k-points): 29 s on 4 vCPUs (AMD EPYC)."]}}